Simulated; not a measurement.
{"formula": "Ba2BiSnS5", "space_group": "Cmc2_1", "property": "band gap", "method": {"name": "HSE06, without phonons or spin–orbit coupling, but for the values that name the coupling", "program": "dft", "known_error": "In our tests HSE06 closed several narrow gaps, of up to 0.3 eV, and an optical one of 0.75 eV. A zero can also be false where the real crystal has a lower symmetry."}, "notes": ["The calculation keeps the crystal's symmetry, so it could miss a gap that needs orbitals or charges to order, or atoms to pair."], "structure": {"cell": {"a": 4.499, "b": 17.994, "c": 12.276}, "sites": [["Ba", "4a", 0, 0.1137, 0], ["Ba", "4a", 0, 0.1269, 0.3762], ["Bi", "4a", 0, 0.217, 0.6641], ["Sn", "4a", 0, 0.4459, 0.2359], ["S", "4a", 0, 0.04, 0.6521], ["S", "4a", 0, 0.2877, 0.0231], ["S", "4a", 0, 0.3154, 0.3194], ["S", "4a", 0, 0.359, 0.6855], ["S", "4a", 0, 0.4969, 0.9159]], "relaxed_in": "r²SCAN+rVV10", "starting_structure": "a calculated one from the Alexandria database"}, "values": {"band_gap_eV": 0.0, "band_gap_with_spin_orbit_eV": 0.0}, "ground_state": {"method": "r²SCAN+rVV10", "program": "dft", "energy_above_hull_meV_per_atom": 32, "band_gap_eV": 0.0, "band_gap_with_spin_orbit_eV": 0.0, "magnetic_order": "none"}, "notes_on_the_results": {"notes": ["When HSE06 is made self-consistent with spin–orbit coupling, there is still no gap."]}, "run_times": {"this_property": ["HSE06 single point with band energies (18 atoms, 48 k-points, bands at 3 k-points): 32 s on 32 vCPUs (Intel Xeon).", "r²SCAN+SOC single point with band energies (18 atoms, 81 k-points, with a search for the band edges over many further k-points): 43 s on 16 vCPUs (AMD EPYC).", "HSE06+SOC single point with band energies (18 atoms, 48 k-points, bands at 2 k-points): 7.9 min on 16 vCPUs (AMD EPYC).", "r²SCAN single point (18 atoms, 24 k-points): 17 s on 4 vCPUs (AMD EPYC).", "r²SCAN single point (18 atoms, 180 k-points): 14 s on 16 vCPUs (AMD EPYC).", "r²SCAN single point with band energies (18 atoms, 120 k-points, bands at 118 k-points): 33 s on 16 vCPUs (AMD EPYC).", "Together these used 2.8 vCPU-hours."]}}